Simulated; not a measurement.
{"series": "Se on O in β-Ga₂O₃", "what_changes": "the dopant's concentration, and with it the shape of its ordered array", "about": "These values are gathered from the members' own records, and the series may have further members that aren't given here. A pair of members is compared in the methods that have both. The methods disagree on it if two put it in opposite orders, each by more than any stated margin, and it's otherwise too close to tell if one is within that margin. Signs are counted likewise. A percentage is null where the mean size is within the margin. Agreement between methods doesn't show that they're right.", "quantities": [{"quantity": "free electrons for each dopant, with holes negative", "methods_and_checks": ["Plane-wave PAW calculations in VASP 6.6.1 (our patched build) of ordered supercells with the undoped lattice, on r²SCAN's structures (with rVV10 in a layered host), with no spin–orbit coupling. Our own script unfolds their bands onto the host's."], "members": [{"member": "1.11% of the O sites (6.3×10²⁰ cm⁻³)", "note": "It takes the site O 4i, beside 3 Ga (1 of them tetrahedral). In r²SCAN, TASK and LAK other states lie between the host's edges, so the cell's own gap is narrower.", "r²SCAN": 0.0, "TASK": 0.0, "LAK": 0.0}, {"member": "2.78% of the O sites (1.6×10²¹ cm⁻³)", "note": "It takes the site O 4i, beside 3 Ga (1 of them tetrahedral). In HSE06, r²SCAN, TASK and LAK other states lie between the host's edges, so the cell's own gap is narrower.", "HSE06": 0.0, "r²SCAN": 0.0, "TASK": 0.0, "LAK": 0.0}, {"member": "5.56% of the O sites (3.2×10²¹ cm⁻³)", "note": "It takes the site O 4i, beside 3 Ga (1 of them tetrahedral). In HSE06, r²SCAN, TASK and LAK a band edge isn't well defined.", "HSE06": 0.0, "r²SCAN": 0.0, "TASK": 0.0, "LAK": 0.0}], "agreement": {"margin": 0.15, "all methods": {"on_each_member's_sign": {"agree": 0, "disagree": 0, "too_close_to_tell": 3}, "on_each_pair's_order": {"agree": 0, "disagree": 0, "too_close_to_tell": 3}}, "TASK against r²SCAN": {"on_each_member's_sign": {"agree": 0, "disagree": 0, "too_close_to_tell": 3}, "on_each_pair's_order": {"agree": 0, "disagree": 0, "too_close_to_tell": 3}, "mean_difference": 0.0, "mean_absolute_difference_as_percent_of_the_mean_size": null, "mean_absolute_difference_in_changes_between_members_as_percent_of_their_mean_size": null}, "LAK against r²SCAN": {"on_each_member's_sign": {"agree": 0, "disagree": 0, "too_close_to_tell": 3}, "on_each_pair's_order": {"agree": 0, "disagree": 0, "too_close_to_tell": 3}, "mean_difference": 0.0, "mean_absolute_difference_as_percent_of_the_mean_size": null, "mean_absolute_difference_in_changes_between_members_as_percent_of_their_mean_size": null}, "HSE06 against r²SCAN": {"on_each_member's_sign": {"agree": 0, "disagree": 0, "too_close_to_tell": 2}, "on_each_pair's_order": {"agree": 0, "disagree": 0, "too_close_to_tell": 1}, "mean_difference": 0.0, "mean_absolute_difference_as_percent_of_the_mean_size": null, "mean_absolute_difference_in_changes_between_members_as_percent_of_their_mean_size": null}}}, {"quantity": "the gap between the cell's own filled and empty bands, at the undoped lattice, in eV", "methods_and_checks": ["Plane-wave PAW calculations in VASP 6.6.1 (our patched build) of ordered supercells with the undoped lattice, on r²SCAN's structures (with rVV10 in a layered host), with no spin–orbit coupling. Our own script unfolds their bands onto the host's. It's over the k-points that were run, and counts the dopant's own bands. It's negative where they overlap, and isn't given where the carriers are clearly free or a band is partly filled. "], "members": [{"member": "1.11% of the O sites (6.3×10²⁰ cm⁻³)", "note": "It takes the site O 4i, beside 3 Ga (1 of them tetrahedral). In r²SCAN, TASK and LAK other states lie between the host's edges, so the cell's own gap is narrower.", "r²SCAN": 2.315, "TASK": 3.316, "LAK": 2.613}, {"member": "2.78% of the O sites (1.6×10²¹ cm⁻³)", "note": "It takes the site O 4i, beside 3 Ga (1 of them tetrahedral). In HSE06, r²SCAN, TASK and LAK other states lie between the host's edges, so the cell's own gap is narrower.", "HSE06": 3.194, "r²SCAN": 2.315, "TASK": 3.324, "LAK": 2.631}, {"member": "5.56% of the O sites (3.2×10²¹ cm⁻³)", "note": "It takes the site O 4i, beside 3 Ga (1 of them tetrahedral). In HSE06, r²SCAN, TASK and LAK a band edge isn't well defined.", "HSE06": 2.838, "r²SCAN": 1.988, "TASK": 2.955, "LAK": 2.315}], "agreement": {"margin": 0.01, "all methods": {"on_each_member's_sign": {"agree": 3, "disagree": 0}, "on_each_pair's_order": {"agree": 2, "disagree": 0, "too_close_to_tell": 1}}, "TASK against r²SCAN": {"on_each_member's_sign": {"agree": 3, "disagree": 0}, "on_each_pair's_order": {"agree": 2, "disagree": 0, "too_close_to_tell": 1}, "mean_difference": 0.992, "mean_absolute_difference_as_percent_of_the_mean_size": 45.0, "mean_absolute_difference_in_changes_between_members_as_percent_of_their_mean_size": 12.8}, "LAK against r²SCAN": {"on_each_member's_sign": {"agree": 3, "disagree": 0}, "on_each_pair's_order": {"agree": 2, "disagree": 0, "too_close_to_tell": 1}, "mean_difference": 0.314, "mean_absolute_difference_as_percent_of_the_mean_size": 14.2, "mean_absolute_difference_in_changes_between_members_as_percent_of_their_mean_size": 8.9}, "HSE06 against r²SCAN": {"on_each_member's_sign": {"agree": 2, "disagree": 0}, "on_each_pair's_order": {"agree": 1, "disagree": 0}, "mean_difference": 0.865, "mean_absolute_difference_as_percent_of_the_mean_size": 40.2, "mean_absolute_difference_in_changes_between_members_as_percent_of_their_mean_size": 8.9}}}, {"quantity": "the change in the gap between the host's band edges, at the undoped lattice, in eV", "methods_and_checks": ["Plane-wave PAW calculations in VASP 6.6.1 (our patched build) of ordered supercells with the undoped lattice, on r²SCAN's structures (with rVV10 in a layered host), with no spin–orbit coupling. Our own script unfolds their bands onto the host's. None of these functionals has the carriers' dynamical screening, which narrows a real doped crystal's gap, and only the hybrid has part of their exchange. The gap's narrowing by carriers missed our check: for Si in β-Ga₂O₃ and Zn in GaAs, HSE06 gave only about 12% of that inferred from measurements, and the meta-GGAs about 5%. For 11 isovalent dopants in tetrahedral hosts and In₂O₃, HSE06's change of gap, with the lattice free, always had the measured sign, and a median error of 0.02 eV, or 18% (15 to 34% in the meta-GGAs). It missed our check on the differences between one host's dopants. The array's shape matters. For 147 dopants in two shapes of cell, scaled to one concentration, r²SCAN's change of gap differed by a median of 0.012 eV (28% of it), and for one in ten by over 0.04 eV, or more than its own size. The edges are the host's own, at a point 0.70 Å⁻¹ from Γ and at Γ, and each is the mean of any states that the dopant splits, at one k-point of the cell. Its own states, a split-off one or another valley may lie further into the gap."], "members": [{"member": "1.11% of the O sites (6.3×10²⁰ cm⁻³)", "note": "It takes the site O 4i, beside 3 Ga (1 of them tetrahedral). In r²SCAN, TASK and LAK other states lie between the host's edges, so the cell's own gap is narrower.", "r²SCAN": 0.11, "TASK": 0.103, "LAK": 0.118}, {"member": "2.78% of the O sites (1.6×10²¹ cm⁻³)", "note": "It takes the site O 4i, beside 3 Ga (1 of them tetrahedral). In HSE06, r²SCAN, TASK and LAK other states lie between the host's edges, so the cell's own gap is narrower.", "HSE06": 0.244, "r²SCAN": 0.263, "TASK": 0.252, "LAK": 0.279}, {"member": "5.56% of the O sites (3.2×10²¹ cm⁻³)", "note": "It takes the site O 4i, beside 3 Ga (1 of them tetrahedral). In HSE06, r²SCAN, TASK and LAK a band edge isn't well defined."}], "agreement": {"margin": 0.01, "all methods": {"on_each_member's_sign": {"agree": 2, "disagree": 0}, "on_each_pair's_order": {"agree": 1, "disagree": 0}}, "TASK against r²SCAN": {"on_each_member's_sign": {"agree": 2, "disagree": 0}, "on_each_pair's_order": {"agree": 1, "disagree": 0}, "mean_difference": -0.009, "mean_absolute_difference_as_percent_of_the_mean_size": 4.8, "mean_absolute_difference_in_changes_between_members_as_percent_of_their_mean_size": 2.6}, "LAK against r²SCAN": {"on_each_member's_sign": {"agree": 2, "disagree": 0}, "on_each_pair's_order": {"agree": 1, "disagree": 0}, "mean_difference": 0.012, "mean_absolute_difference_as_percent_of_the_mean_size": 6.4, "mean_absolute_difference_in_changes_between_members_as_percent_of_their_mean_size": 5.2}}}, {"quantity": "the change in the gap once the lattice is free, in eV", "methods_and_checks": ["Plane-wave PAW calculations in VASP 6.6.1 (our patched build) of ordered supercells with the undoped lattice, on r²SCAN's structures (with rVV10 in a layered host), with no spin–orbit coupling. Our own script unfolds their bands onto the host's. None of these functionals has the carriers' dynamical screening, which narrows a real doped crystal's gap, and only the hybrid has part of their exchange. The gap's narrowing by carriers missed our check: for Si in β-Ga₂O₃ and Zn in GaAs, HSE06 gave only about 12% of that inferred from measurements, and the meta-GGAs about 5%. For 11 isovalent dopants in tetrahedral hosts and In₂O₃, HSE06's change of gap, with the lattice free, always had the measured sign, and a median error of 0.02 eV, or 18% (15 to 34% in the meta-GGAs). It missed our check on the differences between one host's dopants. The array's shape matters. For 147 dopants in two shapes of cell, scaled to one concentration, r²SCAN's change of gap differed by a median of 0.012 eV (28% of it), and for one in ten by over 0.04 eV, or more than its own size. The edges are the host's own, at a point 0.70 Å⁻¹ from Γ and at Γ, and each is the mean of any states that the dopant splits, at one k-point of the cell. Its own states, a split-off one or another valley may lie further into the gap. To that is added the undoped host's change of gap, in r²SCAN, under the strain that would free the doped cell."], "members": [{"member": "1.11% of the O sites (6.3×10²⁰ cm⁻³)", "note": "It takes the site O 4i, beside 3 Ga (1 of them tetrahedral). In r²SCAN, TASK and LAK other states lie between the host's edges, so the cell's own gap is narrower.", "r²SCAN": 0.032, "TASK": 0.024, "LAK": 0.039}, {"member": "2.78% of the O sites (1.6×10²¹ cm⁻³)", "note": "It takes the site O 4i, beside 3 Ga (1 of them tetrahedral). In HSE06, r²SCAN, TASK and LAK other states lie between the host's edges, so the cell's own gap is narrower.", "HSE06": 0.051, "r²SCAN": 0.069, "TASK": 0.058, "LAK": 0.085}, {"member": "5.56% of the O sites (3.2×10²¹ cm⁻³)", "note": "It takes the site O 4i, beside 3 Ga (1 of them tetrahedral). In HSE06, r²SCAN, TASK and LAK a band edge isn't well defined."}], "agreement": {"margin": 0.01, "all methods": {"on_each_member's_sign": {"agree": 2, "disagree": 0}, "on_each_pair's_order": {"agree": 1, "disagree": 0}}, "TASK against r²SCAN": {"on_each_member's_sign": {"agree": 2, "disagree": 0}, "on_each_pair's_order": {"agree": 1, "disagree": 0}, "mean_difference": -0.0095, "mean_absolute_difference_as_percent_of_the_mean_size": 18.8, "mean_absolute_difference_in_changes_between_members_as_percent_of_their_mean_size": 8.1}, "LAK against r²SCAN": {"on_each_member's_sign": {"agree": 2, "disagree": 0}, "on_each_pair's_order": {"agree": 1, "disagree": 0}, "mean_difference": 0.0115, "mean_absolute_difference_as_percent_of_the_mean_size": 22.8, "mean_absolute_difference_in_changes_between_members_as_percent_of_their_mean_size": 24.3}}}, {"quantity": "the lattice's mean linear strain over the dopants' density, in Å³", "methods_and_checks": ["r²SCAN in VASP 6.6.1 (our patched build): the stress of an ordered supercell, relaxed at the undoped lattice, over the host's stiffness. Against measured lattices, for 17 dopants in Si, Ge, diamond, GaAs, GaSb and two oxides, the median error in the strain over the dopants' density was 0.25 Å³, or 9%, with every sign right, which passed our check. In those oxides, Nb's in SrTiO₃ was 1% too large, and Sn's in In₂O₃ 37% too small. It has no layered host."], "members": [{"member": "1.11% of the O sites (6.3×10²⁰ cm⁻³)", "note": "It takes the site O 4i, beside 3 Ga (1 of them tetrahedral). In r²SCAN, TASK and LAK other states lie between the host's edges, so the cell's own gap is narrower.", "r²SCAN": 5.13}, {"member": "2.78% of the O sites (1.6×10²¹ cm⁻³)", "note": "It takes the site O 4i, beside 3 Ga (1 of them tetrahedral). In HSE06, r²SCAN, TASK and LAK other states lie between the host's edges, so the cell's own gap is narrower.", "r²SCAN": 5.06}, {"member": "5.56% of the O sites (3.2×10²¹ cm⁻³)", "note": "It takes the site O 4i, beside 3 Ga (1 of them tetrahedral). In HSE06, r²SCAN, TASK and LAK a band edge isn't well defined.", "r²SCAN": 5.26}]}]}